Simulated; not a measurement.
{"formula": "Na4BaHg3F12", "space_group": "Im-3", "property": "relaxed structure and formation energy", "method": {"name": "r²SCAN", "program": "dft", "known_error": "On oxides and halides in our tests, it missed measured formation enthalpies by 0.07 eV per atom and volumes by 1% on average. Its competing phases and elements may have used any of our builds. Put on one zero, their energies agreed within 0.13 meV per atom in nine of ten, but about one magnetic run in fifty ended in another state."}, "notes": ["A learned potential took the relaxation's first steps, and DFT finished it. No distortion of lower symmetry was looked for, except any that an order of spins or orbitals brings, so the crystal may be unstable against one.", "The values with spin–orbit coupling rest on a further run, with no atom moved. All the others leave it out.", "The hull is built from a list of measured and predicted phases of these elements, in the same method. Most of those were relaxed by a learned potential and then loosely by DFT, which in a few left the potential's cell as it was.", "The formation energy is relative to bcc Na, bcc Ba, solid Hg and F₂ molecules.", "Our list of phases has no other structure of this formula, so none was compared.", "The gap of a halide in r²SCAN is typically 25 to 35% too narrow, by our tests."], "values": {"formation_energy_eV_per_atom": -2.517, "energy_above_hull_meV_per_atom": 19, "cohesive_energy_eV_per_atom": 3.43, "band_gap_eV": 2.74, "gap_is_direct": false, "least_direct_gap_eV": 2.76, "density_g_per_cm3": 6.06, "volume_Å3_per_atom": 14.51, "magnetic_order": "none", "formation_energy_with_spin_orbit_eV_per_atom": -2.51, "band_gap_with_spin_orbit_eV": 2.65, "least_direct_gap_with_spin_orbit_eV": 2.67, "dimensions_of_bonding": 3, "is_polar": false, "nearest_neighbours_Å": {"Hg–F": 2.21, "Na–F": 2.22, "Ba–F": 2.87}, "neighbours": {"Na": "6 F at 2.22 Å [NaF₆ octahedron]", "Ba": "12 F at 2.87 Å [BaF₁₂ icosahedron]", "Hg": "4 F at 2.21 Å [HgF₄ square, angles 81 to 99°]", "F": "1 Hg at 2.21 Å, 2 Na at 2.22 Å and 1 Ba at 2.87 Å"}, "shortest_distances_of_other_pairs_Å": {"Na–Ba": 3.61, "Na–Hg": 3.61}, "lowest_mixture_of_other_formulas": [{"formula": "NaF", "space_group": "Fm-3m", "share_of_atoms": 0.4, "formation_energy_eV_per_atom": -2.951, "structure_is_from": "the Materials Project"}, {"formula": "HgF2", "space_group": "Fm-3m", "share_of_atoms": 0.375, "formation_energy_eV_per_atom": -1.614, "structure_is_from": "the Materials Project"}, {"formula": "Ba2HgF6", "space_group": "P-3", "share_of_atoms": 0.225, "formation_energy_eV_per_atom": -3.334, "structure_is_from": "our own calculations"}], "energy_above_that_mixture_meV_per_atom": 19}, "structure": {"cell": {"a": 8.342}, "sites": [["Na", "8c", 0.25, 0.25, 0.25], ["Ba", "2a", 0, 0, 0], ["Hg", "6b", 0, 0.5, 0.5], ["F", "24g", 0, 0.1722, 0.2984]], "relaxed_in": "r²SCAN", "before_relaxation": {"source": "a calculated one from the Alexandria database", "space_group": "Im-3", "cell": {"a": 8.534}, "sites": [["Na", "8c", 0.25, 0.25, 0.25], ["Ba", "2a", 0, 0, 0], ["Hg", "6b", 0, 0.5, 0.5], ["F", "24g", 0, 0.1693, 0.2984]]}}, "notes_on_the_results": {"notes": ["Through its 6 F, Na shares faces with 2 Ba, and corners with 6 Na (Na–F–Na 140°) and 6 Hg. Through its 12 F, Ba shares faces with 8 Na, and edges with 6 Hg. Through its 4 F, Hg shares edges with 2 Ba, and corners with 8 Na.", "No moments survive from a start with parallel spins.", "The band gap is indirect, from H to Γ. The least direct gap lies at Γ."]}, "run_times": {"relaxation_and_ground_state": ["The learned potential PET-MAD, first guess at the structure, which DFT may not use (20 atoms): 19 s on 4 vCPUs (AMD EPYC).", "r²SCAN single point, 3 runs (20 atoms): from 8 s (3×3×3 k-mesh) to 13 s (5×5×5 k-mesh) on 4 vCPUs (Intel Xeon), summing to 33 s.", "r²SCAN relaxation (20 atoms, 32 k-points, 5 steps): 20 s on 4 vCPUs (Intel Xeon).", "r²SCAN single point with band energies, 2 runs (20 atoms, 32 k-points): 20 s (bands at 23 k-points) and 24 s (bands at 22 k-points) on 4 vCPUs (Intel Xeon).", "r²SCAN+SOC single point with band energies (20 atoms, 3×3×3 k-mesh, bands at 8 k-points): 5 s on 16 vCPUs (AMD EPYC).", "Together these used 9.1 vCPU-minutes."]}}